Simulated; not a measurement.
{"material": "amorphous La₅₂Nb₃₄Ga₁₄ oxide", "family": "optical oxide films and glasses", "design": {"base": "La", "second": "Ga", "second_percent": 14, "third": "Nb", "third_percent": 34, "fourth": null, "fourth_percent": 0}, "nominal_atomic_percent": {"Ga": 4.93, "La": 18.31, "Nb": 11.97, "O": 64.79}, "method": "The learned potential PET-MAD-S 1.6 cooled 6 melts of about 100 atoms (starting temperature 3800 to 4100 K) at 84 to 89 K/ps, with its pressure corrected to DFT's, to 45% of their starting temperature, and then to 300 K in a few ps. r²SCAN+rVV10 then relaxed each glass's atoms and volume at 0 K. Springs kept the hot anions from pairing. So fast a quench leaves more disorder than a real glass has, and the composition may really crystallise or unmix. VASP then calculated the cells in r²SCAN+rVV10 at one k-point, without spin. A cell counts as relaxed if no force is over 0.15 eV/Å. A learned potential proposes how the ions follow a strain or a field, and directions in which it slides are pinned. That can leave one cell's modulus a fifth too high. The moduli are Voigt's averages, an upper bound. Neighbours are counted within 1.32 times the cation's usual distance to its three nearest anions, and their means are over the cations. The mean bond length averages each kind of bond's median. The formation energy is from the elements' crystals and molecules, whose runs had their own cutoff and k-meshes, with no correction. The electrons' responses are plain r²SCAN's. The spectrum is of independent electrons on a finer mesh, with the empty bands raised by HSE06's shift. Tauc's line is fitted where α is 30,000 to 200,000 per cm, and no gap is given where it ends well below the cells' lowest transitions. The index is at 633 nm, from ε∞ in a finite field, with that spectrum's dispersion.", "check_against_measurements": {"summary": "Against measurements on dense films and bulk glasses of oxides and oxynitrides, this method's mean error, and its root-mean-square error in a change, were: density 1% low and 5% (45 cases); Young's modulus 18% low and 21% (29 cases); index 1% high and 3% (34 cases); dielectric constant κ 3% low and 37% (76 cases); Tauc gap 13% low and 23% (31 cases, and 1 with no value). Over amorphous materials of all sorts, they were 1% high and 2% for 50 bond lengths, and 1% high and 13% for 53 coordination numbers. No formation energy or thermal conductivity was compared.", "properties": {"density": {"bar": "met", "least_change_taken_as_resolved": "12%"}, "Young's modulus": {"bar": "missed, with an error in a change of 21% (23% among films), against a bar of 11% and 64% for predicting no change", "least_change_taken_as_resolved": "26%"}, "refractive index": {"bar": "missed, with an error in a change of 4.1% among films, against a bar of 3.5% and 19% for predicting no change", "least_change_taken_as_resolved": "7%"}, "dielectric constant κ": {"bar": "missed, with an error in a change of 37% (45% among films), against a bar of 15% and 90% for predicting no change", "least_change_taken_as_resolved": "57%"}, "Tauc gap": {"bar": "missed, with an error in a change of 23%, against a bar of 9% and 39% for predicting no change", "least_change_taken_as_resolved": "26%"}, "mean bond length": {"bar": "missed, with an error in a change of 2.7% among films, against a bar of 2% and 22% for predicting no change", "least_change_taken_as_resolved": "4%"}, "mean coordination number": {"bar": "missed, with an error in a change of 13% (15% among films), against a bar of 10% and 69% for predicting no change", "least_change_taken_as_resolved": "17%"}}}, "known_limit": "In the comparison with measurements, five of nine films with much La or Zr had a calculated κ of 1.6 to 1.8 times the measured one, though two of LaLuO₃ had a third too little. So a rise in κ that comes from adding either may not be real.", "density_g_per_cm3": {"mean": 5.717, "standard_error": 0.026, "cells": 6}, "youngs_modulus_gpa": {"mean": 83.77, "standard_error": 2.096, "cells": 6}, "refractive_index": {"mean": 2.081, "standard_error": 0.008, "cells": 4}, "static_dielectric_constant": {"mean": 21.521, "standard_error": 0.78, "cells": 4}, "tauc_gap_ev": {"mean": 4.681, "standard_error": 0.066, "cells": 4}, "mean_coordination": {"mean": 6.382, "standard_error": 0.048, "cells": 6}, "mean_bond_length_angstrom": {"mean": 2.286, "standard_error": 0.004, "cells": 6}, "formation_energy_ev_per_atom": {"mean": -3.26, "standard_error": 0.006, "cells": 6}, "reuss_lower_bound_on_youngs_modulus_gpa": 71.726, "neighbours": {"Ga": {"O": {"number": 4.267, "median_distance_angstrom": 1.865}}, "La": {"O": {"number": 7.473, "median_distance_angstrom": 2.513}}, "Nb": {"O": {"number": 5.597, "median_distance_angstrom": 1.954}}, "O": {"Ga": {"number": 0.328, "median_distance_angstrom": 1.865}, "La": {"number": 2.108, "median_distance_angstrom": 2.513}, "Nb": {"number": 1.033, "median_distance_angstrom": 1.954}}}, "spectrum": {"note": "Near and below the gap it includes the defect states that so fast a quench leaves.", "photon_energy_ev": [3.7, 4.2, 4.7, 5.2, 5.7, 6.2, 6.7, 7.2, 7.7], "epsilon_2": [0.0, 0.0, 0.062, 0.556, 1.903, 3.173, 4.136, 4.816, 4.741]}, "notes_on_the_results": {"remarks": ["HSE06's highest filled and lowest empty levels at Γ, which may be a defect's, lie 4.77, 4.29, 4.73, 4.55 eV apart in the cells. It puts the six levels on each side of the gap 1.10 eV further apart, on average, than r²SCAN does.", "Tauc's line is fitted to the cells' mean r²SCAN spectrum of independent electrons, raised by that much, where α is 30,000 to 200,000 cm⁻¹. α first reaches 10,000 cm⁻¹ at 4.85 eV and 100,000 cm⁻¹ at 5.40 eV.", "The cells' own indices are 2.068, 2.093, 2.094, 2.068, and those cells' mean density is 5.683 g/cm³."]}, "run_times": ["melt and quench on the learned potential PET-MAD-S 1.6 (with VASP's single points, to correct its pressure), 6 runs (97 to 102 atoms): 7,860 to 13,293 s each on 4 vCPUs (AMD EPYC).", "r²SCAN+rVV10 relaxation in VASP, 6 runs (97 to 102 atoms): 895 to 3,928 s each on 16 vCPUs (AMD EPYC, Intel Xeon).", "r²SCAN response to a field in VASP, 4 runs (97 to 102 atoms): 4,358 to 6,327 s each on 16 vCPUs (AMD EPYC).", "r²SCAN response to a field in VASP (again, by damped steps, as the Born charges had missed their sum rule) (102 atoms): 2,921 s on 16 vCPUs (Intel Xeon).", "r²SCAN+rVV10 force constants in VASP, 4 runs (97 to 102 atoms): 1,428 to 5,555 s each on 16 vCPUs (AMD EPYC, Intel Xeon).", "r²SCAN+rVV10 elastic constants in VASP, 6 runs (97 to 102 atoms): 3,448 to 7,439 s each on 16 vCPUs (AMD EPYC, Intel Xeon).", "HSE06 levels in VASP, 4 runs (97 to 102 atoms): 501 to 583 s each on 16 vCPUs (AMD EPYC, Intel Xeon).", "r²SCAN optical spectrum in VASP, 4 runs (97 to 102 atoms): 1,119 to 1,586 s each on 16 vCPUs (AMD EPYC, Intel Xeon)."]}